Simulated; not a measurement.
{"formula": "BaCaFeSe3", "space_group": "Cmcm", "property": "Bader charges", "method": {"name": "r²SCAN+rVV10, with Bader's analysis of the density", "program": "our DFT code", "known_error": "In our tests on over 100 crystals, our DFT code's and VASP's mean charges of an element differed by 0.01 e in the median, and by about 0.3 e at most, in perchlorates, where our DFT code's match a calculation with all the electrons."}, "notes": ["A Bader charge is not an oxidation state: in a salt it's usually smaller, and in an alloy it also counts how the atoms share the space.", "Our own script averages the atoms' charges, and gives any maximum of the density on a bond between two like atoms of a non-metal or metalloid to those atoms.", "The remaining notes are on the crystal's structure and ground state.", "r²SCAN's large moments can open a gap in a chalcogenide or pnictide of Fe, Co or Ni that is really a metal, as FeSe is, though a real gap may also be over twice as wide.", "r²SCAN+rVV10 can choose the wrong magnetic order, or give one to a crystal that really has none."], "structure": {"cell": {"a": 4.272, "b": 13.81, "c": 10.954}, "sites": [["Ba", "4c", 0, 0.2597, 0.25], ["Ca", "4a", 0, 0, 0], ["Fe", "4c", 0, 0.5378, 0.25], ["Se", "4c", 0, 0.9368, 0.25], ["Se", "8f", 0, 0.3622, 0.5688]], "relaxed_in": "r²SCAN+rVV10", "starting_structure": "a calculated one from the Open Quantum Materials Database"}, "values": {"mean_charges_e": {"Ba": 1.46, "Ca": 1.48, "Fe": 0.83, "Se": -1.26}, "mean_basin_volumes_Å3": {"Ba": 27.3, "Ca": 13.4, "Fe": 14.3, "Se": 35.5}}, "ground_state": {"method": "r²SCAN+rVV10", "program": "our DFT code", "energy_above_hull_meV_per_atom": 54, "magnetic_order": "antiferromagnetic"}, "run_times": {"this_property": ["Our DFT code, r²SCAN+rVV10 single point with Bader charges (12 atoms, 144 k-points, spin-polarised): 51 s on 16 vCPUs (AMD EPYC)."]}}